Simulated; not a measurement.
{"formula": "Ca2Pt2In3", "space_group": "C2/m", "property": "relaxed structure and formation energy", "method": {"name": "r²SCAN", "program": "our DFT code", "known_error": "On alloys and other crystals with few anions or none in our tests, it missed measured formation enthalpies by 0.05 eV per atom and volumes by 1.5% on average. Its competing phases and elements may have used any of our builds. Put on one zero, their energies agreed within 0.13 meV per atom in nine of ten, but about one magnetic run in fifty ended in another state."}, "notes": ["A learned potential took the relaxation's first steps, and DFT finished it. No distortion of lower symmetry was looked for, except any that an order of spins or orbitals brings, so the crystal may be unstable against one.", "The values with spin–orbit coupling rest on a further run, with no atom moved. All the others leave it out. In our tests on six compounds, our DFT code and VASP differed by 0.01 eV per atom on average in the coupling's effect on the formation energy.", "The hull is built from a list of measured and predicted phases of these elements, in the same method. Most of those were relaxed by a learned potential and then loosely by DFT, which in a few left the potential's cell as it was.", "In our tests the cohesive energies of 22 transition metals missed by 0.4 eV per atom on average, and a compound carries its elements' errors in proportion.", "The states at the Fermi level are averaged over about 0.1 eV.", "A label such as In1 counts that element's sites, in the structure's order.", "The formation energy is relative to fcc Ca, fcc Pt and tetragonal In.", "Our list of phases has no other structure of this formula, so none was compared."], "values": {"formation_energy_eV_per_atom": -0.822, "energy_above_hull_meV_per_atom": 53, "cohesive_energy_eV_per_atom": 4.07, "band_gap_eV": 0.0, "states_at_fermi_level_per_eV_per_atom": 0.34, "unenhanced_sommerfeld_coefficient_mJ_per_K2_per_mol_of_atoms": 0.8, "density_g_per_cm3": 8.5, "volume_Å3_per_atom": 22.73, "magnetic_order": "none", "formation_energy_with_spin_orbit_eV_per_atom": -0.806, "band_gap_with_spin_orbit_eV": 0.0, "states_at_fermi_level_with_spin_orbit_per_eV_per_atom": 0.34, "dimensions_of_bonding": 3, "is_polar": false, "nearest_neighbours_Å": {"Pt–In": 2.74, "Ca–Pt": 3.01}, "neighbours": {"Ca": "4 Pt (1 at 3.01, 2 at 3.15 and 1 at 3.18 Å), 8 In at 3.32 to 3.53 Å and 2 Ca at 3.76 Å", "Pt": "5 In (2 at 2.74, 1 at 2.75 and 2 at 2.88 Å), 4 Ca (1 at 3.01, 2 at 3.15 and 1 at 3.18 Å) and 1 Pt at 3.23 Å", "In1": "4 Pt at 2.74 Å, 2 In at 3.07 Å and 6 Ca (2 at 3.38 and 4 at 3.45 Å) [distorted icosahedron]", "In2": "3 Pt (1 at 2.75 and 2 at 2.88 Å), 4 In (1 at 3.07, 1 at 3.16 and 2 at 3.18 Å) and 5 Ca (2 at 3.32, 1 at 3.44 and 2 at 3.53 Å)"}, "lowest_mixture_of_other_formulas": [{"formula": "CaPtIn2", "space_group": "Cmcm", "share_of_atoms": 0.571, "formation_energy_eV_per_atom": -0.824, "structure_is_from": "the Materials Project"}, {"formula": "CaPtIn", "space_group": "Pnma", "share_of_atoms": 0.429, "formation_energy_eV_per_atom": -0.944, "structure_is_from": "the Materials Project"}], "energy_above_that_mixture_meV_per_atom": 53}, "structure": {"cell": {"a": 10.508, "b": 4.419, "c": 7.499, "beta": 113.97}, "sites": [["Ca", "4i", 0.3519, 0, 0.2128], ["Pt", "4i", 0.3639, 0, 0.7956], ["In", "2a", 0, 0, 0], ["In", "4i", 0.1318, 0, 0.4487]], "relaxed_in": "r²SCAN", "before_relaxation": {"source": "a calculated one from the Open Quantum Materials Database", "space_group": "C2/m", "cell": {"a": 10.502, "b": 4.397, "c": 7.585, "beta": 113.34}, "sites": [["Ca", "4i", 0.3512, 0, 0.2118], ["Pt", "4i", 0.3616, 0, 0.7943], ["In", "2a", 0, 0, 0], ["In", "4i", 0.1299, 0, 0.4488]]}}, "notes_on_the_results": {"notes": ["No moments survive from a start with parallel spins."]}, "run_times": {"relaxation_and_ground_state": ["The learned potential PET-MAD, first guess at the structure, which DFT may not use (7 atoms): 17 s on 4 vCPUs (AMD EPYC).", "Our DFT code, r²SCAN single point, 4 runs (7 atoms): from 11 s (72 k-points, spin-polarised) to 23 s (525 k-points) on 4 vCPUs (AMD EPYC), summing to 64 s.", "Our DFT code, r²SCAN relaxation, 2 runs (7 atoms): 13 s (240 k-points, 5 steps) and 14 s (525 k-points, 4 steps) on 16 vCPUs (AMD EPYC).", "Our DFT code, r²SCAN single point with band energies (7 atoms, 288 k-points, bands at 386 k-points): 15 s on 16 vCPUs (AMD EPYC).", "Our DFT code, r²SCAN single point with density of states (7 atoms, 108 k-points, 864-point k-mesh for the density of states): 9 s on 16 vCPUs (AMD EPYC).", "Our DFT code, r²SCAN+SOC single point with density of states (7 atoms, 108 k-points, 864-point k-mesh for the density of states): 34 s on 16 vCPUs (AMD EPYC).", "Together these used 28 vCPU-minutes."]}}